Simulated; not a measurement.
{"formula": "Bi3In5S12", "space_group": "C2/m", "property": "point defect", "of": {"defect": "S vacancy", "site": ["S", "4i", 0.1931, 0, 0.3483]}, "method": {"name": "HSE06 supercell at one k-point, with the atoms held where r²SCAN left them after a search in PBEsol, and corrected for its size", "program": "VASP 6.6.1, with our DFT code for the band gap and the permittivities, and pydefect 0.10.1 for the correction", "known_error": "Seven anion vacancies' levels were 0.5 eV from measured ones on average."}, "notes": ["The remaining notes are on the crystal's structure and ground state.", "With spin–orbit coupling a gap in r²SCAN is usually too narrow, so it needn't be nearer the real one than the gap without."], "caution": "Some of these results are doubtful; see the notes after them.", "values": {"host_band_gap_eV": 2.09, "stable_charges": [2, 0], "further_charges_may_be_stable": true, "transition_levels": [{"charges": "+2/0", "above_valence_band_eV": 1.64, "below_conduction_band_eV": 0.45}]}, "structure": {"cell": {"a": 33.42, "b": 3.893, "c": 14.465, "beta": 90.37}, "sites": [["Bi", "4i", 0.1344, 0, 0.4855], ["Bi", "4i", 0.3228, 0, 0.7698], ["Bi", "4i", 0.447, 0, 0.2903], ["In", "2a", 0, 0, 0], ["In", "2c", 0, 0, 0.5], ["In", "4i", 0.0699, 0, 0.22], ["In", "4i", 0.2179, 0, 0.9161], ["In", "4i", 0.3264, 0, 0.2799], ["In", "4i", 0.4022, 0, 0.0058], ["S", "4i", 0.0057, 0, 0.3186], ["S", "4i", 0.0621, 0, 0.9013], ["S", "4i", 0.1144, 0, 0.6816], ["S", "4i", 0.1251, 0, 0.1028], ["S", "4i", 0.1931, 0, 0.3483], ["S", "4i", 0.2217, 0, 0.7372], ["S", "4i", 0.2277, 0, 0.0902], ["S", "4i", 0.3185, 0, 0.459], ["S", "4i", 0.3376, 0, 0.1016], ["S", "4i", 0.397, 0, 0.6897], ["S", "4i", 0.4473, 0, 0.473], ["S", "4i", 0.4661, 0, 0.8947]], "relaxed_in": "r²SCAN", "starting_structure": "a calculated one from the Materials Project"}, "ground_state": {"method": "r²SCAN", "program": "our DFT code", "energy_above_hull_meV_per_atom": 10, "magnetic_order": "none"}, "notes_on_the_results": {"notes": ["Charges from +2 to 0 were calculated, in a supercell of 120 atoms whose images lie 11.7 Å apart. There, at one mean-value k-point, away from Γ, VASP relaxed nine defect structures with PBEsol, and then, with r²SCAN, the best at each charge that the defect held. A relaxation stops, often at its first step in the second functional, once it is predicted to gain under 4 meV more in the first or 8 meV in the second, and that gain is counted. One that runs out of steps may have up to 50 meV left. The size correction (after Kumagai and Oba) uses a static permittivity of 28 to 63 by axis. Of three sites it is on the one that is lowest at a charge of +2, by 1.01 and 1.20 eV in PBEsol. Its other charges were started only there, and on another site its levels may differ. Of the 24 sites that S has, only three were calculated.", "VASP then ran HSE06 on three of the defect's structures and on the perfect cell, with the atoms held. Those are the states that were stable in r²SCAN or might become so, and the hybrid hasn't tested any other charge. The valence-band top is the perfect cell's highest level, moved by r²SCAN's step from its k-point to the true top, and the gap of 2.1 eV is HSE06's by our DFT code. These values leave out spin–orbit coupling, which narrows the ground state's gap by 0.12 eV.", "As the Fermi level rises through the gap, the defect's charge goes from +2 to 0. (+2/0) lies 1.64 eV above the valence-band top and 0.45 eV below the conduction-band bottom. It takes more than one electron at once (negative U), and there the charge +1 lies 0.17 eV higher. No negative state was found to be stable in the gap.", "Counting from the valence-band top, the study from r²SCAN's energies, in the same gap, has (+2/0) at 1.60 eV.", "At a charge of +2, its 3 nearest Bi (at first 2.64 to 2.80 Å away) move about 0.45 Å outwards. At a charge of 0, its 3 nearest Bi (at first 2.64 to 2.80 Å away) move by up to 0.5 Å outwards and 0.2 Å inwards.", "No run was made at a negative charge, since the search stops where PBEsol shows no level of the defect's own for more electrons, so such a state isn't ruled out.", "The remaining notes are on the crystal's structure and ground state.", "The crystal's relaxation began in space group P1 with 40 atoms in the primitive cell, and ended within 0.03 Å of the higher symmetry of space group C2/m.", "The ground state's band edges weren't searched for again with spin–orbit coupling, so its gap with that may be too wide.", "Spin–orbit coupling narrows the gap in r²SCAN little, if at all. In our tests on such compounds of Pb, Bi or Po, that gap was typically 20 to 30% narrower than HSE06's, which may itself be too wide."]}, "run_times": {"this_property": ["Our DFT code, r²SCAN single point, 2 runs (40 atoms): 12 s (10 k-points) and 76 s (48 k-points) on 16 vCPUs (Intel Xeon).", "Our DFT code, HSE06 single point with band energies (40 atoms, 6 k-points, bands at 4 k-points): 5.5 min on 32 vCPUs (Intel Xeon).", "Our DFT code, r²SCAN single point with band energies (40 atoms, 20 k-points, bands at 4 k-points): 17 s on 16 vCPUs (AMD EPYC).", "Our DFT code, r²SCAN DFPT Γ-point phonons, permittivity and Born charges with their ground state (40 atoms, 20 k-points, further k-points of its own for the field's response): 21 min on 16 vCPUs (Intel Xeon).", "Our DFT code, r²SCAN DFPT Γ-point phonons with their ground state (40 atoms, 64 k-points): 74 min on 16 vCPUs (Intel Xeon).", "pydefect, finite-size charge corrections, 12 runs: 2 to 10 s each on 4 vCPUs, summing to 41 s.", "Its runs, timed or not, include those on the perfect crystal, and the semilocal search for the defect's structures."]}}